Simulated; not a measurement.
{"formula": "K2B4O7", "space_group": "P-1", "property": "effective masses", "method": {"name": "r²SCAN without spin–orbit coupling or phonons, as the bare bands' conductivity masses, averaged over each edge's carriers at 300 K", "program": "The DFT code and BoltzTraP2 26.3.1", "known_error": "We have no test on bands as narrow as its holes', whose masses depend strongly on the functional, and whose real carriers often hop as small polarons, while in our tests the electrons' masses of 12 semiconductors were 8% off HSE06's."}, "notes": ["A carrier's mass is the harmonic mean over directions.", "The distance to the next band is the least at one k-point, among the states within 0.1 eV of the edge.", "Values are capped at 50 mₑ. A heavier mass is only rough, and the interpolation's noise can make it far too light.", "Coordinates of k are in the reciprocal axes of the conventional cell.", "The remaining notes are on the crystal's structure and ground state.", "The gap in r²SCAN is typically 20 to 30% too narrow, by our tests."], "caution": "Some of these results are doubtful; see the notes after them.", "structure": {"cell": {"a": 6.5, "b": 9.599, "c": 10.398, "alpha": 89.38, "beta": 77.34, "gamma": 78.8}, "sites": [["K", "2i", 0.1293, 0.1254, 0.0414], ["K", "2i", 0.1628, 0.5226, 0.1275], ["K", "2i", 0.2474, 1.0035, 0.4053], ["K", "2i", 0.2897, 0.6268, 0.5027], ["B", "2i", 0.0492, 0.1536, 0.7313], ["B", "2i", 0.1684, 0.3006, 0.5461], ["B", "2i", 0.3094, 0.9104, 0.7295], ["B", "2i", 0.3141, 0.3128, 0.7484], ["B", "2i", 0.3672, 0.8084, 0.1577], ["B", "2i", 0.3756, 0.5556, 0.8126], ["B", "2i", 0.3841, 0.2986, 0.3148], ["B", "2i", 0.4437, 0.7775, 0.9059], ["O", "2i", 0.0124, 0.2292, 0.6093], ["O", "2i", 0.1523, 0.8693, 0.1822], ["O", "2i", 0.1555, 0.231, 0.8044], ["O", "2i", 0.1755, 0.0111, 0.677], ["O", "2i", 0.1807, 0.321, 0.4135], ["O", "2i", 0.2689, 0.4454, 0.8312], ["O", "2i", 0.3006, 0.9021, 0.8619], ["O", "2i", 0.3006, 0.3515, 0.6104], ["O", "2i", 0.3286, 0.6552, 0.9138], ["O", "2i", 0.3516, 0.2554, 0.19], ["O", "2i", 0.4557, 0.8148, 0.6395], ["O", "2i", 0.4601, 0.763, 0.2611], ["O", "2i", 0.4729, 0.4326, 0.3006], ["O", "2i", 0.4886, 0.8026, 0.0326]], "relaxed_in": "r²SCAN", "starting_structure": "a measured one from the Crystallography Open Database"}, "values": {"electron_mass_mₑ": 0.64, "electron_masses_by_direction_mₑ": {"at 8° from b": 0.6, "at 13° from a": 0.62, "at 12° from the normal to the ab plane": 0.71}, "electron_density_of_states_mass_mₑ": 0.63, "effective_density_of_conduction_states_at_300_K_per_cm3": 1.3e+19, "conduction_bottom_at": "Γ", "distance_to_the_next_conduction_band_eV": 0.85, "hole_mass_mₑ": 13, "hole_masses_by_direction_mₑ": {"at 22° from the normal to the bc plane": 6.6, "at 18° from b": 15, "at 2° from the normal to the ab plane": "over 50"}, "hole_density_of_states_mass_mₑ": 14, "effective_density_of_valence_states_at_300_K_per_cm3": 1.4e+21, "valence_top_at": "near k = (0.46, 0.38, 0.25)", "distance_to_the_next_valence_band_eV": 0.0}, "ground_state": {"method": "r²SCAN", "program": "dft", "energy_above_hull_meV_per_atom": 0, "magnetic_order": "none"}, "notes_on_the_results": {"notes": ["Holes, whose edge lies at a point near k = (0.46, 0.38, 0.25): 6.58 mₑ at 22° from the normal to the bc plane, 14.9 at 18° from b and 200 at 2° from the normal to the ab plane, with a harmonic mean of 13.4. Their density-of-states mass, with all bands and valleys, is 14.3 mₑ. At the edge's own wavevector, the next band lies 0.01 eV lower. Among the states within 0.1 eV of the edge, that vertical distance falls to zero.", "HSE06 puts the valence top at zone-boundary point k = (0.5, 0.5, 0), so the holes' masses may differ from these."]}, "run_times": {"this_property": ["r²SCAN single point with band energies, 6 runs (52 atoms, 18 k-points): from 16 s (bands at 1 k-point) to 95 s (bands at 320 k-points) on 16 vCPUs (AMD EPYC), summing to 6.3 min.", "BoltzTraP2, band interpolation and Boltzmann transport (52 atoms, 9 bands, 536 irreducible k-points): 6 s on 4 vCPUs (Intel Xeon).", "Together these used 1.7 vCPU-hours."]}}